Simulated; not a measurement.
{"formula": "YCo4Ga", "space_group": "F-43m", "property": "electric field gradients and quadrupole couplings", "method": {"name": "r²SCAN", "program": "dft", "known_error": "In our tests on 74 crystals, none a known magnet or with a U, 83 quadrupole couplings lay typically 10% from the measured ones, but small ones can be far off, and in four salts with nearly degenerate d orbitals Fe's Mössbauer splittings were mostly 1.6 to 3 times too large."}, "notes": ["The gradients are for atoms at rest. Vzz is the tensor's principal value of largest size. A coupling is the size of eQVzz/h, for the isotope's tabulated quadrupole moment Q (Stone, IAEA, INDC(NDS)-0833, 2021).", "The gradients are those of the magnetic state, whose order, uneven filling of the orbitals or slight distortion can give a site a gradient or an asymmetry that the structure's symmetry forbids. Where it makes a site's atoms differ, the largest is given. An NQR line leaves out the hyperfine field of that order, which would split it.", "The remaining notes are on the crystal's structure and ground state.", "r²SCAN puts the magnetic metals Cr, Fe and Co too low in energy beside many of their compounds, so one that has been made can seem unstable, most of all where that element is among its competing phases.", "r²SCAN can give a metal moments that are too large, or that the real one lacks, and can choose the wrong order."], "structure": {"cell": {"a": 6.954}, "sites": [["Y", "4a", 0, 0, 0], ["Co", "16e", 0.625, 0.625, 0.625], ["Ga", "4c", 0.25, 0.25, 0.25]], "relaxed_in": "r²SCAN", "starting_structure": "a calculated one from the Alexandria database"}, "values": {"sites": {"Y": {"Vzz_1e21_V_per_m2": 0.0}, "Co": {"Vzz_1e21_V_per_m2": -3.2, "asymmetry": 0.0, "Vzz_axis": "along ⟨111⟩", "isotope": "59Co", "quadrupole_coupling_size_MHz": 32.5, "highest_NQR_line_MHz": 6.96}, "Ga": {"Vzz_1e21_V_per_m2": 0.0}}}, "ground_state": {"method": "r²SCAN", "program": "dft", "energy_above_hull_meV_per_atom": 153, "magnetic_order": "ferromagnetic"}, "notes_on_the_results": {"notes": ["Among the atoms of Co, Vzz lies along 4 different directions.", "By Löwdin's projections, Co's d orbitals hold 7.75 electrons, and dxy + dx²−y² − (dxz + dyz)/2 − dz² is +0.14, with z along the axis of Vzz. These counts move charge from anions to cations, so they compare only between sites with like neighbours, and to about 0.03 electron. A positive imbalance makes Vzz more positive, but uneven p orbitals, which aren't counted, often outweigh it.", "The remaining notes are on the crystal's structure and ground state.", "Another structure of this formula, one built by analogy with a form of TbCo₄Ga, in space group P6/mmm, lies 129 meV per atom below the crystal."]}, "run_times": {"this_property": ["r²SCAN single point with electric field gradients (6 atoms, 17×17×17 k-mesh, spin-polarised): 40 s on 16 vCPUs (Intel Xeon).", "r²SCAN single point with electric field gradients (6 atoms, 13×13×13 k-mesh, spin-polarised): 2.6 min on 4 vCPUs (Intel Xeon).", "r²SCAN single point (6 atoms, 1,024 k-points, spin-polarised): 91 s on 4 vCPUs (Intel Xeon).", "Together these used 27 vCPU-minutes."]}}